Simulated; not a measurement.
{"formula": "CaYPd2Si4", "space_group": "Amm2", "property": "optical response and colour of a metal", "method": {"name": "r²SCAN", "program": "dft", "known_error": "In our tests on 21 metals, its reflectance near 633 nm missed the measured one by 4 percentage points in the median, but by 19 to 28 in copper, TiN and AuAl₂, and in an earlier test by 38 in VN."}, "notes": ["The spectrum is that of independent particles, without local fields or spin–orbit coupling. The free electrons' damping isn't calculated, but taken as 0.1 eV. The transitions between bands are smeared by 0.1 eV, and their lifetimes, which would smooth peaks and dips, are left out.", "A reflectance is a flat surface's at normal incidence, and the colour is that of its mirror reflection in daylight. They and ε are means over polarisations. The film is free-standing and has that mean ε, and the sunlight is AM1.5G. The sphere is far smaller than the wavelength, and a value for a range is a mean over photon energy. The dip is the lowest clear local minimum from 390 to 750 nm, and its place is only rough.", "The lowest plasmon is taken as the first energy at which ε₁ rises through zero with an ε₂ under 2, or under 5 if that zero is sharp. The strongest peak of energy loss can lie far higher. Over 8 eV ε₁ often grazes zero, so the plasmon can be many eV wide, and another zero could have counted. Its energy hasn't been tested against measurement."], "structure": {"cell": {"a": 4.005, "b": 4.114, "c": 17.668}, "sites": [["Ca", "2a", 0, 0, 0], ["Y", "2b", 0.5, 0, 0.2041], ["Pd", "2a", 0, 0, 0.7739], ["Pd", "2b", 0.5, 0, 0.4284], ["Si", "2a", 0, 0, 0.3503], ["Si", "2a", 0, 0, 0.6395], ["Si", "2b", 0.5, 0, 0.5666], ["Si", "2b", 0.5, 0, 0.8522]], "relaxed_in": "r²SCAN", "starting_structure": "a calculated one from the Open Quantum Materials Database"}, "values": {"unscreened_plasma_energy_of_free_electrons_eV": 5.0, "least_unscreened_plasma_energy_over_polarisations_eV": 3.7, "polarisation_of_plasmon_and_onset": "along a", "lowest_plasmon_eV": 16.08, "interband_onset_eV": null, "reflectance_percent": {"450 nm": 40, "550 nm": 45, "633 nm": 45, "650 nm": 44}, "permittivity_at_633_nm": {"ε1": 0.77, "ε2": 12}, "dip_in_reflectance": {"wavelength_nm": 480, "reflectance_percent": 39}, "interband_ε2": {"0.5 eV": 43, "0.75 eV": 38, "1 eV": 22, "1.25 eV": 14, "1.5 eV": 13, "2 eV": 12, "3 eV": 12, "5 eV": 7.6}, "colour_CIELAB": {"L*": 72, "a*": 1, "b*": 5, "C*": 5}, "sunlight_absorbed_by_an_opaque_piece_percent": 44, "daylight_through_a_10_nm_film_percent": 37, "width_of_hyperbolic_range_eV": 0.0, "absorption_of_a_small_sphere_in_water_um2_per_um3": {"400 to 700 nm": 19, "700 to 1350 nm": 8.6}, "mean_interband_ε2_from_800_to_2500_nm": 25}, "ground_state": {"method": "r²SCAN", "program": "dft", "energy_above_hull_meV_per_atom": 51, "magnetic_order": "none"}, "notes_on_the_results": {"notes": ["The free electrons' plasma energy is 5.00 eV (5.9 along a, 5.1 along b and 3.7 along c). The plasmon is given for light polarised along a, where the crystal conducts best. That polarisation's ε₁ first rises through zero at 2.49 eV, but with an ε₂ of 9.9 that is too damped to count as a plasmon. The lowest zero that is sharp, or has little loss, is the plasmon at 16.08 eV.", "Up to 8 eV, the mean ε₂ of the transitions between bands has a local peak of 12 at 3.1 eV. For light polarised along a, the ε₂ of the transitions between bands is already over 1 at 0.3 eV, the lowest energy that is looked at, so no onset is given. A clear window, in which it stays under 1 just above the plasmon, is looked for only where the plasmon lies under 5 eV.", "At 633 nm, by axis, ε is −1.7 + 13i along a, −1.2 + 12i along b and 5.3 + 10i along c. Depending on the polarisation, it reflects 50% along a, 48% along b and 37% along c, a contrast of 13 points.", "The absorption of a small sphere of it in water has no strong, clear peak between 0.5 and 5 eV, but rises to 61 μm² per μm³ by 5 eV. The sphere's plasmon needs ε₁ near −3.5 and a small ε₂.", "From 3.22 eV to 6.78 eV, ε₁ is negative for one polarisation and positive for another, and that is the widest of several such stretches. But to count as hyperbolic it has to be larger in size than ε₂ in both, and no such range is 0.05 eV wide. Within that stretch it comes nearest at 6.24 eV, where ε is −0.34 + 5.6i along a, 1.7 + 6.1i along b and −2.1 + 6.1i along c."]}, "run_times": {"this_property": ["r²SCAN single point with independent-particle optics (8 atoms, 432 k-points, 216-point k-mesh for the optics, 101 bands, k·p interpolation between the k-points): 71 s on 4 vCPUs (AMD EPYC)."]}}